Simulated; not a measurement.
{"formula": "Ga7AlAs8", "space_group": "F-43m", "property": "band gap", "method": {"name": "HSE06, without phonons or spin–orbit coupling, but for the values that name the coupling", "program": "dft", "known_error": "In our tests on 150 semiconductors to which it gave 1 to 4 eV, HSE06 missed the measured gap by 0.3 eV on average, and was up to about 1 eV too narrow in ionic ones."}, "notes": ["Whether the gap is direct is left open, since the calculated cell is nearly 8 copies of a smaller one, whose bands it folds together.", "The change that spin–orbit coupling makes to the gap is from HSE06 made self-consistent with it.", "In our tests on 16 gaps under 4 eV, HSE06 with the coupling was 0.2 eV narrower than measured on average, and it can be 1 eV narrower in an ionic crystal."], "values": {"band_gap_eV": 1.46, "gap_type": null, "least_direct_gap_eV": null, "band_gap_with_spin_orbit_eV": 1.35}, "structure": {"cell": {"a": 11.337}, "sites": [["Ga", "4a", 0, 0, 0], ["Ga", "24g", 0.0002, 0.25, 0.25], ["Al", "4b", 0.5, 0.5, 0.5], ["As", "16e", 0.3751, 0.3751, 0.3751], ["As", "16e", 0.875, 0.875, 0.875]], "relaxed_in": "r²SCAN", "starting_structure": "an ordered model of a disordered alloy, made by putting other elements into a structure from the Materials Project or the Crystallography Open Database and relaxing it with the learned potential PET-OMat"}, "ground_state": {"method": "r²SCAN", "program": "dft", "energy_above_hull_meV_per_atom": 1, "band_gap_eV": 1.08, "magnetic_order": "none"}, "run_times": {"this_property": ["HSE06 single point, 2 runs (16 atoms): 31 s (3×3×3 k-mesh) and 37 s (4×4×4 k-mesh) on 16 vCPUs.", "r²SCAN+SOC single point with band energies (16 atoms, 16 k-points, with a search for the band edges over many further k-points): 13 s on 16 vCPUs (AMD EPYC).", "HSE06+SOC single point (16 atoms, 3×3×3 k-mesh): 63 s on 32 vCPUs (AMD EPYC).", "Together these used 55 vCPU-minutes."]}}